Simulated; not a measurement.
{"formula": "PdCu14Al", "space_group": "Amm2", "property": "plasma frequency and Fermi velocity", "method": {"name": "r²SCAN", "program": "The DFT code and BoltzTraP2 26.3.1", "known_error": "In our tests on 28 metals, its plasma frequencies missed the measured ones by 13% in the median and were mostly too high, most of all in the magnets Fe and FeSn, at 1.7 and 2.6 times the measured."}, "notes": ["BoltzTraP2 interpolated the bands from 3376 irreducible k-points. The sums over the Fermi surface are at 300 K, without spin–orbit coupling. The plasma frequency is Drude's, unscreened. All electrons are taken to have one mean free path λ, which isn't calculated. Correlations that make electrons heavier are left out."], "structure": {"cell": {"a": 8.387, "b": 5.084, "c": 8.89}, "sites": [["Pd", "2a", 0, 0, 0], ["Cu", "2b", 0.5, 0, 0.1711], ["Cu", "2b", 0.5, 0, 0.6696], ["Cu", "4c", 0.2504, 0, 0.3349], ["Cu", "4c", 0.2562, 0, 0.8335], ["Cu", "4d", 0, 0.2494, 0.2505], ["Cu", "4e", 0.5, 0.2482, 0.4195], ["Cu", "8f", 0.2565, 0.2485, 0.5863], ["Al", "2a", 0, 0, 0.502]], "relaxed_in": "r²SCAN", "starting_structure": "a calculated one from the Alexandria database"}, "values": {"plasma_frequency_eV": 5.78, "rms_fermi_velocity_1e5_m_per_s": 7.46, "resistivity_times_mean_free_path_1e-16_ohm_m2": 12.0, "lowest_plasma_frequency_eV": 5.38, "highest_plasma_frequency_eV": 6.38, "resistivity_times_mean_free_path_along_best_axis_1e-16_ohm_m2": 10.4, "resistivity_times_mean_free_path_along_worst_axis_1e-16_ohm_m2": 13.9}, "ground_state": {"method": "r²SCAN", "program": "dft", "energy_above_hull_meV_per_atom": 35, "magnetic_order": "none"}, "notes_on_the_results": {"notes": ["The plasma frequency is 6.38 eV along b, 5.55 along c and 5.38 along a, with a root mean square of 5.78. On their own k-mesh, these sums have 0.27 states per eV and atom at the Fermi level.", "The resistivity times λ is 10.4 × 10⁻¹⁶ Ω m² along b, 12.2 along c and 13.9 along a, with a harmonic mean of 12.0."]}, "run_times": {"this_property": ["r²SCAN single point with band energies, 17 runs (16 atoms, 256 k-points): from 31 s (bands at 78 k-points) to 3.8 min (bands at 482 k-points) on 16 vCPUs, summing to 26 min.", "BoltzTraP2, band interpolation and Boltzmann transport, 4 runs (16 atoms, 7 bands): from 8 s (78 irreducible k-points) to 19 s (1,328 irreducible k-points) on 4 vCPUs (Intel Xeon), summing to 47 s.", "BoltzTraP2, band interpolation and Boltzmann transport (16 atoms, 7 bands, 3,376 irreducible k-points): 41 s on 32 vCPUs (Intel Xeon).", "Together these used 7.2 vCPU-hours."]}}